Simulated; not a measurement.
{"formula": "InTi5S8", "space_group": "C2/m", "property": "magnetic moments under pressure", "method": {"name": "r²SCAN, from cells of slightly less and more volume with the shape and atoms relaxed, at 0 K", "program": "dft", "known_error": "In our tests of r²SCAN on three strongly magnetic metals, the net moment's fall with pressure was within 12% of the measured one in two of them, but three times too small in YFe₂, and in 29 crystals whose d ln m/d ln V was 1 or more, another meta-GGA found no magnetic order in half, and typically differed by a factor of two in the rest."}, "notes": ["The remaining notes are on the crystal's structure and ground state.", "Without a U, r²SCAN can turn an insulating sulfide or selenide with moments into a metal, as r²SCAN did GaV₄S₈ in our tests, though most such metals had no gap in HSE06 either.", "r²SCAN can give a metal moments that are too large, or that the real one lacks, and can choose the wrong order."], "values": {"log_moment_slope_with_log_volume": 4.09, "hydrostatic_bulk_modulus_GPa": 63.2}, "structure": {"cell": {"a": 17.775, "b": 3.433, "c": 8.907, "beta": 104.56}, "sites": [["In", "2a", 0, 0, 0], ["Ti", "2d", 0, 0.5, 0.5], ["Ti", "4i", 0.1627, 0, 0.4909], ["Ti", "4i", 0.2071, 0, 0.8507], ["S", "4i", 0.076, 0, 0.6636], ["S", "4i", 0.2585, 0, 0.3322], ["S", "4i", 0.3382, 0, 0.0037], ["S", "4i", 0.4125, 0, 0.6729]], "relaxed_in": "r²SCAN", "starting_structure": "a calculated one from the Materials Project"}, "ground_state": {"method": "r²SCAN", "program": "dft", "energy_above_hull_meV_per_atom": 21, "magnetic_order": "antiferromagnetic"}, "notes_on_the_results": {"notes": ["With 2% less and more volume (steps of 0.02 in ln V), and the shape and atoms relaxed, in the same magnetic order, the pressure changes by +1.33 and −1.20 GPa, which is a bulk modulus of 63.2 GPa. Each 1% of volume changes a by 0.32%, b by 0.29% and c by 0.43%, and the angles too.", "The integral of the spin density's size, which is 0.18 μB per atom, changes by −7.77% when squeezed and by +8.57% when stretched, so d ln m/d ln V is 4.09."]}, "run_times": {"this_property": ["r²SCAN relaxation in a fixed cell, 9 runs (28 atoms, 180 k-points, spin-polarised): from 52 s (2 steps) to 2.6 min (5 steps) on 16 vCPUs (AMD EPYC), summing to 16 min."]}}